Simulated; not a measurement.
{"formula": "Zn2NBr", "space_group": "Pnma", "property": "refractive index and optical absorption", "method": {"name": "r²SCAN by independent particles, moved to HSE06's gap, without excitons, local fields, phonons or spin–orbit coupling", "program": "dft", "known_error": "In our tests on 54 crystals with direct gaps over 1.2 eV, it missed the refractive index measured below the gap by 3% on average, while Abbe numbers were about a quarter too high, and absorption near the edge was often only half the measured."}, "notes": ["The onsets share the error of HSE06's gap. In our tests on 150 semiconductors to which it gave 1 to 4 eV, HSE06 missed the measured gap by 0.3 eV on average, and was up to about 1 eV too narrow in ionic ones.", "The remaining notes are on the crystal's structure and ground state.", "The gap in r²SCAN is typically 20 to 30% too narrow, by our tests."], "values": {"refractive_index_at_long_wavelengths": 2.13, "electronic_permittivity": 4.53, "refractive_index_at_589_nm": 2.2, "refractive_index_at_589_nm_by_polarisation": {"along a": 2.17, "along b": 2.21, "along c": 2.22}, "birefringence_at_long_wavelengths": 0.048, "birefringence_at_589_nm": 0.048, "abbe_number": 22, "onset_of_direct_absorption_at_1_per_μm_eV": 3.55, "onset_above_band_gap_eV": 0.14, "onset_of_direct_absorption_at_10_per_μm_eV": 4.61, "direct_absorption_at_589_nm_per_μm": 0, "efficiency_of_an_ideal_solar_cell_0.5_μm_thick_by_direct_absorption_percent": 1.1}, "structure": {"cell": {"a": 6.207, "b": 6.094, "c": 7.644}, "sites": [["Zn", "4a", 0, 0, 0], ["Zn", "4c", 0.124, 0.25, 0.3219], ["N", "4c", 0.4269, 0.25, 0.3725], ["Br", "4c", 0.415, 0.25, 0.8848]], "relaxed_in": "r²SCAN", "starting_structure": "a calculated one from the Open Quantum Materials Database"}, "ground_state": {"method": "r²SCAN", "program": "dft", "energy_above_hull_meV_per_atom": 0, "magnetic_order": "none"}, "notes_on_the_results": {"notes": ["Every transition is moved up by 0.86 eV, which makes the least direct gap 3.40 eV, as in HSE06. That is also its band gap.", "The transition across r²SCAN's least direct gap, at Γ, is forbidden or nearly so: its Kane energy 2|p|²/m is under 0.01 eV. The first transition at that point whose mean Kane energy is 1 eV or more lies 0.06 eV higher.", "Some polarisation reaches 1 per μm at 3.47 eV, and at 4.20 eV all of them do, a spread of 0.73 eV. By axis, it is first reached at 3.47 eV along a, 4.20 eV along b and 3.63 eV along c.", "Up to 10 eV, the mean ε₂, smoothed by 0.1 eV, has peaks of 7.5 at 7.1 eV and 6.0 at 8.8 eV."]}, "run_times": {"this_property": ["HSE06 single point with band energies (16 atoms, 36 k-points, bands at 4 k-points): 27 s on 16 vCPUs (Intel Xeon).", "r²SCAN single point with independent-particle optics (16 atoms, 72 k-points, 36-point k-mesh for the optics, 130 bands, k·p interpolation between the k-points): 1.7 min on 4 vCPUs (Intel Xeon).", "r²SCAN single point with independent-particle optics (16 atoms, 72 k-points, 1 k-point for the optics, 28 empty bands): 30 s on 4 vCPUs (Intel Xeon).", "Together these used 16 vCPU-minutes."]}}